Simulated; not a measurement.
{"material": "amorphous SiO₂/largely crystalline HfO₂ with an oxide layer of 75% Tb and 25% Ti", "family": "dipole layers between amorphous silica and largely crystalline hafnia", "design": {"dopant": "Ti", "codopant": "Tb", "share": 75}, "added_cations_1e14_per_cm2": {"Tb": 5.44, "Ti": 1.81}, "method": "Learned potentials made this structure. NEP89 quenched the two films, and PET-MAD relaxed them, and then, with every mass set to 25 u, melted the middle of the stack at 5000 K, held it at 3200 K for 4.5 ps, cooled it to 1400 K in 9 ps and then to 100 K, and relaxed it. r²SCAN in our DFT code at 500 eV (PAW, Γ point, dipole correction) then relaxed it for up to 12 steps, towards 0.12 eV/Å. Atoms tagged 0 stayed where the potentials put them, and those tagged 2 moved as one body. The undoped stacks' and crystalline oxides' values were calculated beforehand in our DFT code, with the same PAW files. A threshold shift is the vacuum step of a blank, which is the same stack with a layer of HfO₂, less this stack's. The learned potential is poor for open 4f shells, so it melted Y in place of Tb, and only the DFT relaxation tells the two apart. There Tb is trivalent, with its 4f electrons held in the core, so their levels are left out of the gap.", "check_against_measurements": "This method missed its check: for six elements, differences between mean shifts were 0.32 V off, where 0.25 was allowed and predicting no change gives 0.44. That supports a large change's direction, and not its size. The other quantities are unchecked. No measured shift was compared for Tb. Measured with Ti alone, in other stacks: about +0.25 V for 1 nm of its oxide (Maeng et al., Applied Physics Letters 96, 082905, 2010).", "limits": "There is no silicon channel, gate metal or fixed charge, and the layer was put at the interface by hand. The potentials have no explicit long-range electrostatics. PET-MAD's energies favour large dipoles more than r²SCAN's do, so it probably exaggerates differences between layers. The slab's free faces can set its gap. The melt's height is fixed by an assumed volume for each oxide, which the added thickness mostly repeats.", "note": "This is one small glass. Its step scatters from glass to glass by 0.6 to 1.2 V, depending on the layer, so only the mean of many is a prediction. A state's shares are as our DFT code divides it among the atoms, and another division would give other shares.", "caution": "Some of these results are doubtful; see the notes after them.", "zero_of_the_shifts": "The blank only adds HfO₂ to HfO₂, which should shift nothing, yet its vacuum step lies 0.26 ± 0.05 V from that of the stack with no layer, for an unknown cause. So the zero of these shifts is unsure by about that much, and those from the blank were mostly more negative than the measured ones. This layer's mean shift is negative from the blank and positive from the stack with no layer, so the calculation doesn't show which way it moves a threshold.", "threshold_shift_of_all_cells_V": {"mean": -0.257, "standard_error": 0.068, "cells": 128, "mean_from_the_stack_with_no_layer": 0.008}, "r2SCAN": {"vacuum_step_hafnia_less_silica_eV": -1.053, "slab_gap_eV": 3.518, "highest_filled_state_shares": {"O": 0.93, "Si": 0.0, "Hf": 0.02, "Tb": 0.04, "Ti": 0.0}, "lowest_empty_state_shares": {"O": 0.2, "Si": 0.0, "Hf": 0.05, "Tb": 0.0, "Ti": 0.75}, "threshold_shift_V": -0.313, "largest_force_left_eV_per_angstrom": 0.077, "dopants": {"Tb": {"effective_coordination_number": 5.66, "oxygen_bond_angstrom": 2.291, "share_of_its_oxygens_on_Si": 0.5, "share_of_its_oxygens_on_Hf": 0.46}, "Ti": {"effective_coordination_number": 4.28, "oxygen_bond_angstrom": 1.859, "share_of_its_oxygens_on_Si": 0.33, "share_of_its_oxygens_on_Hf": 0.44}}, "Si_O_Si_bridges": 42, "oxygens_on_one_Si": 12, "O_O_bonds": 0}, "structure_from_the_learned_potentials": {"cell_angstrom": [10.5, 10.5, 29.0], "elements": "O O O O O Si Si O Si Si Si Si O O O O O O Si O O O Si O Si Si O Si Si O O O O O O Si O O O O Si O O O O Si Si Si O O O Si Si Si O O O O O O O Si O O O Si O O Si Si O O Hf O O O Hf Hf O O O O Hf O O Hf O O Hf O Hf O O O Hf O O O O O Hf Hf O O O O O O O Hf O O O O O O O Hf Hf Hf Hf O O O O O Hf O O Hf Hf O O Hf Hf O O Hf Hf O Hf Hf O O Tb Tb Tb Tb O Tb O O O Ti O O O Ti O Tb O O O O O", "tags": "000111011101001011000011101100111010001100010100101011000010011110001111122112112121112111222211122221122222211211121122211122222212112112111221111111111111111111111", "positions_angstrom": [[0.65, 7.372, 8.557], [7.923, 1.244, 8.786], [8.606, 9.774, 5.773], [0.712, 5.234, 14.415], [2.959, 0.499, 10.938], [8.14, 6.586, 9.865], [7.054, 9.508, 6.215], [7.121, 6.651, 11.083], [7.957, 2.837, 9.159], [5.328, 3.429, 11.032], [3.577, 5.791, 7.148], [3.135, 7.697, 11.012], [9.646, 9.429, 8.08], [1.666, 3.479, 5.221], [9.014, 7.962, 10.11], [0.365, 2.667, 7.319], [10.478, 6.7, 16.465], [2.427, 6.235, 10.988], [6.63, 6.561, 6.951], [2.725, 1.775, 6.842], [2.504, 6.864, 6.549], [7.392, 6.573, 8.395], [9.815, 4.418, 13.889], [10.137, 4.078, 12.322], [4.616, 0.46, 11.135], [6.426, 0.661, 8.523], [5.438, 0.39, 9.754], [10.112, 4.189, 10.708], [10.016, 9.482, 6.512], [9.395, 3.806, 5.448], [9.245, 2.943, 10.128], [9.27, 5.442, 10.081], [5.628, 7.264, 13.476], [0.58, 0.2, 6.329], [4.689, 7.521, 10.761], [1.262, 1.297, 7.332], [8.175, 3.65, 7.761], [7.003, 2.709, 5.522], [6.498, 3.184, 9.865], [1.162, 4.153, 10.177], [0.353, 3.848, 6.172], [1.536, 0.612, 8.761], [5.041, 6.431, 7.239], [8.483, 5.268, 13.984], [3.737, 4.37, 6.402], [2.602, 8.804, 14.01], [5.783, 1.675, 5.831], [3.136, 2.977, 5.837], [4.912, 1.958, 11.774], [4.432, 2.27, 5.104], [2.697, 8.726, 9.791], [7.929, 3.869, 6.174], [2.613, 4.907, 10.066], [1.952, 10.153, 9.993], [6.676, 9.743, 7.788], [6.801, 7.912, 6.046], [5.627, 1.62, 7.465], [6.175, 0.134, 5.389], [3.88, 3.947, 10.438], [0.434, 5.36, 6.789], [0.163, 8.031, 6.096], [10.248, 8.548, 9.279], [0.452, 9.527, 10.45], [5.912, 4.355, 12.142], [2.676, 8.325, 12.451], [0.928, 6.899, 7.002], [2.892, 5.455, 8.579], [7.207, 5.324, 6.064], [0.759, 0.808, 14.458], [0.659, 6.76, 14.972], [1.939, 1.886, 14.198], [2.105, 7.489, 14.882], [10.453, 0.615, 18.526], [1.565, 0.152, 21.883], [10.309, 8.257, 23.893], [10.388, 4.498, 19.549], [6.718, 1.145, 18.582], [3.312, 1.568, 22.367], [5.012, 3.504, 14.667], [0.056, 1.803, 20.228], [6.814, 0.199, 23.838], [3.516, 2.026, 16.424], [10.31, 6.817, 22.37], [8.453, 9.68, 15.133], [8.673, 1.197, 17.913], [6.53, 6.318, 17.858], [5.061, 7.932, 22.08], [3.38, 8.4, 20.484], [1.493, 8.713, 19.981], [7.136, 9.773, 19.354], [5.062, 9.405, 23.468], [8.572, 5.403, 21.884], [3.311, 0.199, 23.84], [8.558, 7.929, 22.082], [1.368, 3.304, 19.938], [4.871, 10.388, 18.561], [10.205, 9.759, 20.071], [6.808, 8.258, 23.896], [5.061, 2.683, 22.076], [6.813, 5.448, 23.839], [5.062, 4.154, 23.467], [0.067, 6.092, 18.468], [0.351, 0.964, 16.062], [10.314, 5.448, 23.843], [3.312, 5.45, 23.841], [3.312, 8.259, 23.894], [8.573, 0.152, 21.884], [1.564, 5.402, 21.884], [10.314, 0.197, 23.841], [8.89, 8.117, 16.27], [3.268, 4.658, 19.685], [8.562, 2.68, 22.081], [1.91, 10.18, 18.62], [10.351, 7.239, 20.208], [1.278, 9.798, 14.017], [1.561, 7.93, 22.083], [6.3, 0.827, 14.582], [5.295, 3.523, 16.604], [3.31, 6.819, 22.369], [6.809, 6.819, 22.37], [1.562, 9.404, 23.469], [6.631, 5.044, 16.328], [6.813, 7.413, 20.203], [4.911, 2.538, 18.444], [5.066, 0.156, 21.883], [10.314, 3.007, 23.891], [8.562, 9.403, 23.469], [6.81, 3.009, 23.892], [1.564, 2.68, 22.079], [1.564, 4.153, 23.468], [8.631, 8.467, 19.696], [3.314, 3.008, 23.893], [6.181, 4.786, 19.076], [5.068, 3.614, 20.124], [6.811, 1.57, 22.368], [8.535, 6.819, 18.24], [9.986, 7.689, 14.334], [8.565, 4.154, 23.468], [5.228, 8.713, 19.797], [6.626, 2.125, 20.276], [3.324, 1.175, 18.297], [10.313, 1.567, 22.367], [5.063, 5.404, 21.882], [3.235, 2.03, 20.232], [6.199, 9.219, 14.572], [4.299, 1.497, 14.181], [9.501, 9.323, 12.953], [6.359, 5.233, 13.986], [1.424, 2.257, 18.169], [1.424, 3.124, 16.068], [4.088, 5.167, 16.938], [1.808, 7.218, 18.621], [9.883, 0.862, 13.591], [3.132, 5.83, 18.243], [9.828, 3.209, 14.986], [9.539, 9.143, 17.827], [7.47, 9.006, 12.621], [6.084, 7.951, 11.883], [4.786, 7.286, 18.433], [8.392, 1.399, 15.488], [3.849, 9.607, 14.627], [1.589, 4.921, 17.576], [6.73, 2.138, 16.79], [6.923, 7.798, 16.328], [5.075, 9.83, 12.152]]}, "structure_after_r2SCAN": {"cell_angstrom": [10.5, 10.5, 29.0], "elements": "O O O O O Si Si O Si Si Si Si O O O O O O Si O O O Si O Si Si O Si Si O O O O O O Si O O O O Si O O O O Si Si Si O O O Si Si Si O O O O O O O Si O O O Si O O Si Si O O Hf O O O Hf Hf O O O O Hf O O Hf O O Hf O Hf O O O Hf O O O O O Hf Hf O O O O O O O Hf O O O O O O O Hf Hf Hf Hf O O O O O Hf O O Hf Hf O O Hf Hf O O Hf Hf O Hf Hf O O Tb Tb Tb Tb O Tb O O O Ti O O O Ti O Tb O O O O O", "tags": "000111011101001011000011101100111010001100010100101011000010011110001111122112112121112111222211122221122222211211121122211122222212112112111221111111111111111111111", "positions_angstrom": [[0.65, 7.372, 8.557], [7.923, 1.244, 8.786], [8.606, 9.774, 5.773], [0.858, 5.507, 14.202], [2.968, 0.506, 10.926], [8.143, 6.592, 9.859], [7.054, 9.508, 6.215], [7.148, 6.664, 11.099], [7.973, 2.837, 9.146], [5.368, 3.471, 10.964], [3.577, 5.791, 7.148], [3.22, 7.76, 10.945], [9.646, 9.429, 8.08], [1.666, 3.479, 5.221], [9.017, 7.967, 10.088], [0.365, 2.667, 7.319], [10.559, 6.956, 16.237], [2.522, 6.291, 10.992], [6.63, 6.561, 6.951], [2.725, 1.775, 6.842], [2.504, 6.864, 6.549], [7.392, 6.573, 8.395], [9.932, 4.687, 13.772], [10.181, 4.181, 12.251], [4.619, 0.517, 11.103], [6.426, 0.661, 8.523], [5.414, 0.389, 9.721], [10.136, 4.223, 10.648], [10.016, 9.482, 6.512], [9.395, 3.806, 5.448], [9.264, 2.954, 10.116], [9.278, 5.449, 10.004], [5.656, 7.485, 13.343], [0.58, 0.2, 6.329], [4.766, 7.649, 10.619], [1.262, 1.297, 7.332], [8.175, 3.65, 7.761], [7.003, 2.709, 5.522], [6.495, 3.178, 9.786], [1.19, 4.205, 10.145], [0.353, 3.848, 6.172], [1.536, 0.612, 8.761], [5.041, 6.431, 7.239], [8.642, 5.59, 13.834], [3.737, 4.37, 6.402], [2.725, 9.056, 13.883], [5.783, 1.675, 5.831], [3.136, 2.977, 5.837], [4.918, 2.021, 11.699], [4.432, 2.27, 5.104], [2.702, 8.743, 9.714], [7.929, 3.869, 6.174], [2.641, 4.951, 10.075], [1.97, 10.155, 9.976], [6.676, 9.743, 7.788], [6.801, 7.912, 6.046], [5.627, 1.62, 7.465], [6.175, 0.134, 5.389], [3.913, 4.004, 10.43], [0.434, 5.36, 6.789], [0.163, 8.031, 6.096], [10.255, 8.546, 9.272], [0.468, 9.531, 10.446], [6.046, 4.357, 12.043], [2.801, 8.459, 12.36], [0.928, 6.899, 7.002], [2.892, 5.455, 8.579], [7.207, 5.324, 6.064], [0.909, 1.088, 14.262], [0.781, 7.031, 14.773], [2.062, 2.183, 13.983], [2.222, 7.768, 14.789], [10.603, 0.961, 18.278], [1.706, 0.518, 21.63], [10.451, 8.623, 23.64], [10.536, 4.85, 19.343], [6.838, 1.481, 18.352], [3.454, 1.934, 22.113], [5.147, 3.816, 14.527], [0.191, 2.164, 19.973], [6.955, 0.564, 23.585], [3.64, 2.332, 16.22], [10.452, 7.183, 22.116], [8.599, 9.951, 14.876], [8.794, 1.448, 17.662], [6.672, 6.693, 17.648], [5.202, 8.297, 21.826], [3.513, 8.757, 20.24], [1.627, 9.053, 19.725], [7.267, 10.12, 19.146], [5.203, 9.771, 23.215], [8.714, 5.769, 21.63], [3.453, 0.565, 23.586], [8.7, 8.295, 21.828], [1.515, 3.652, 19.699], [5.01, 10.725, 18.325], [10.346, 10.118, 19.824], [6.949, 8.623, 23.643], [5.203, 3.049, 21.823], [6.954, 5.814, 23.585], [5.203, 4.52, 23.214], [0.186, 6.426, 18.254], [0.52, 1.245, 15.865], [10.456, 5.814, 23.59], [3.453, 5.816, 23.588], [3.454, 8.625, 23.641], [8.714, 0.517, 21.63], [1.705, 5.768, 21.631], [10.455, 0.563, 23.588], [9.029, 8.418, 16.046], [3.4, 4.999, 19.437], [8.704, 3.046, 21.828], [2.042, 10.509, 18.369], [10.484, 7.596, 19.971], [1.425, 10.079, 13.805], [1.702, 8.296, 21.83], [6.445, 1.109, 14.429], [5.469, 3.91, 16.445], [3.452, 7.185, 22.115], [6.951, 7.184, 22.116], [1.704, 9.77, 23.216], [6.773, 5.423, 16.105], [6.95, 7.742, 19.945], [5.03, 2.86, 18.216], [5.208, 0.522, 21.63], [10.455, 3.373, 23.637], [8.704, 9.769, 23.215], [6.952, 3.375, 23.639], [1.706, 3.046, 21.826], [1.706, 4.519, 23.215], [8.772, 8.827, 19.462], [3.456, 3.374, 23.64], [6.276, 5.089, 18.766], [5.187, 3.952, 19.876], [6.952, 1.936, 22.114], [8.671, 7.157, 18.019], [10.15, 7.97, 14.095], [8.707, 4.52, 23.215], [5.364, 9.056, 19.562], [6.774, 2.484, 20.025], [3.45, 1.496, 18.07], [10.455, 1.933, 22.114], [5.204, 5.77, 21.629], [3.372, 2.368, 19.994], [6.301, 9.49, 14.37], [4.417, 1.804, 14.087], [9.606, 9.612, 12.755], [6.504, 5.494, 13.764], [1.574, 2.598, 17.938], [1.585, 3.462, 15.852], [4.193, 5.525, 16.67], [1.928, 7.555, 18.378], [10.03, 1.163, 13.402], [3.25, 6.168, 17.985], [9.947, 3.521, 14.9], [9.698, 9.447, 17.584], [7.559, 9.161, 12.429], [6.158, 8.107, 11.759], [4.919, 7.633, 18.208], [8.531, 1.68, 15.305], [3.954, 9.873, 14.507], [1.71, 5.256, 17.346], [6.89, 2.519, 16.59], [7.055, 8.16, 16.142], [5.158, 9.934, 12.118]]}, "notes_on_the_results": {"known_limit": "Where our DFT code holds a lanthanide's 4f shell in the core, it uses pslibrary's PAW files with an added f projector. That projector was set by agreement with VASP, so a repeat in VASP isn't wholly independent. "}, "run_times": ["melt and quench of 2 cells with the learned potential PET-MAD, 64 runs (165 atoms): 2,053 to 5,616 s each on 4 vCPUs (AMD EPYC, Intel Xeon).", "r²SCAN relaxation in our DFT code, 128 runs (165 atoms): 130 to 933 s each on 16 vCPUs (AMD EPYC, Intel Xeon).", "HSE06 single point in our DFT code, 4 runs (165 atoms): 661 to 766 s each on 16 vCPUs (AMD EPYC)."]}